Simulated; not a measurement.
{"formula": "CaSO4", "space_group": "Pnma", "property": "relaxed structure and formation energy", "method": {"name": "r²SCAN", "program": "dft", "known_error": "On oxides and halides in our tests, it missed measured formation enthalpies by 0.07 eV per atom and volumes by 1% on average. Its competing phases and elements may have used any of our builds. Put on one zero, their energies agreed within 0.13 meV per atom in nine of ten, but about one magnetic run in fifty ended in another state."}, "notes": ["The hull is built from a list of measured and predicted phases of these elements, in the same method. Most of those were relaxed by a learned potential and then loosely by DFT, which in a few left the potential's cell as it was.", "A label such as O1 counts that element's sites, in the structure's order.", "A crystal with this formula and space group has been made, but this one began from another, predicted structure, and needn't have the same arrangement of atoms.", "The formation energy is relative to fcc Ca, orthorhombic S₈ and O₂ molecules.", "The gap in r²SCAN is typically 20 to 30% too narrow, by our tests."], "caution": "Some of these results are doubtful; see the notes after them.", "values": {"formation_energy_eV_per_atom": -2.348, "energy_above_hull_meV_per_atom": 44, "cohesive_energy_eV_per_atom": 5.08, "band_gap_eV": 6.97, "gap_is_direct": false, "least_direct_gap_eV": 7.0, "density_g_per_cm3": 3.2, "volume_Å3_per_atom": 11.77, "magnetic_order": "none", "dimensions_of_bonding": 3, "is_polar": false, "nearest_neighbours_Å": {"S–O": 1.46, "Ca–O": 2.31}, "neighbours": {"Ca": "10 O (6 at 2.31 to 2.53 and 4 at 2.94 to 3.01 Å) [2 more O at 3.20 Å]", "S": "4 O (1 at 1.46, 1 at 1.48 and 2 at 1.49 Å)", "O1": "1 S at 1.48 Å and 3 Ca (1 at 2.47 and 2 at 2.94 Å)", "O2": "1 S at 1.46 Å and 1 Ca at 2.31 Å", "O3": "1 S at 1.49 Å and 3 Ca (1 at 2.47, 1 at 2.53 and 1 at 3.01 Å)"}, "shortest_distances_of_other_pairs_Å": {"Ca–S": 3.31}, "lowest_mixture_of_other_formulas": [{"formula": "CaS2O7", "space_group": "P-1", "share_of_atoms": 0.833, "formation_energy_eV_per_atom": -1.92, "structure_is_by_analogy": true}, {"formula": "CaO", "space_group": "Fm-3m", "share_of_atoms": 0.167, "formation_energy_eV_per_atom": -3.219, "structure_is_from": "the Materials Project"}], "energy_above_that_mixture_meV_per_atom": -211}, "measured": ["Measured on CaSO4 (Cmcm): cohesive energy 2887.8 kJ/mol (298.15 K, enthalpy of atomisation at 298 K).", "Measured on CaSO4 (Cmcm): cohesive energy 2887.8 kJ/mol (298 K, enthalpy of atomisation at 298.15 K).", "Measured on CaSO4 (orthorhombic, Cmcm): density 2.96 g/cm³ (298 K).", "Measured on CaSO4 (Cmcm): density 2.96 g/cm³ (anhydrous).", "Measured on CaSO4 (intermediate modification between soluble and natural anhydrite): density 2.85 g/cm³.", "Measured on CaSO4 (insoluble anhydrite, Cmcm): formation enthalpy -1434.1 kJ/mol, or -2.4773 eV/atom (298.15 K).", "Measured on CaSO4 (Cmcm): formation enthalpy -1434 kJ/mol (high-temperature oxide melt solution calorimetry).", "Measured on CaSO4 (insoluble form, Cmcm): formation enthalpy -338.73 kcal/mol (298 K).", "Measured on CaSO4 (Cmcm): volume 12.72 Å³/atom (diffraction).", "Measured on CaSO4 (Cmcm): volume 12.76 Å³/atom (diffraction)."], "structure": {"cell": {"a": 7.811, "b": 5.299, "c": 6.825}, "sites": [["Ca", "4c", 0.1923, 0.25, 0.1784], ["S", "4c", 0.0531, 0.25, 0.6772], ["O", "4c", 0.1992, 0.25, 0.5401], ["O", "4c", 0.3885, 0.25, 0.9251], ["O", "8d", 0.0638, 0.0208, 0.8029]], "relaxed_in": "r²SCAN", "before_relaxation": {"source": "a calculated one from the Alexandria database", "space_group": "Pnma", "cell": {"a": 7.767, "b": 5.421, "c": 7.372}, "sites": [["Ca", "4c", 0.2441, 0.25, 0.2442], ["S", "4c", 0.0058, 0.25, 0.6704], ["O", "4c", 0.1643, 0.25, 0.5582], ["O", "4c", 0.3459, 0.25, 0.9391], ["O", "8d", 0.0066, 0.0219, 0.7864]]}}, "notes_on_the_results": {"notes": ["DFT reaches this structure both by itself and after a learned potential has taken the relaxation's first steps. No distortion of lower symmetry was looked for, except any that an order of spins or orbitals brings, so the crystal may be unstable against one.", "The crystal's relaxation moved far from the starting structure.", "Through its 10 O, Ca shares edges with 8 Ca and 3 S, and corners with 2 Ca and 4 S. Through its 4 O, S shares edges with 3 Ca, and corners with 4 Ca.", "The crystal lies 44 meV per atom above another structure of this formula, a measured one (COD 9017811) in space group Cmcm. That structure has a formation energy of −2.392 eV per atom and 12.7 Å³ per atom, and is listed with 12 atoms in its primitive cell. On its own mesh of k-points, that structure's gap is 6.9 eV in r²SCAN.", "No moments survive from a start with parallel spins.", "The band gap is indirect, from a point near k = (0, 0, 0.18) to Γ. At their nearest, the two edges' k-points lie 0.17 Å⁻¹ apart. The least direct gap lies at Γ. Here k is in the reciprocal axes of the conventional cell."]}, "run_times": {"relaxation_and_ground_state": ["The learned potential PET-MAD, first guess at the structure, which DFT may not use (24 atoms): 18 s on 4 vCPUs (AMD EPYC).", "r²SCAN single point, 2 runs (24 atoms, spin-polarised): 26 s (36 k-points) and 30 s (45 k-points) on 4 vCPUs (Intel Xeon).", "r²SCAN single point (24 atoms, 144 k-points): 15 s on 16 vCPUs (Intel Xeon).", "r²SCAN relaxation (24 atoms, 36 k-points, 5 steps): 8 s on 16 vCPUs (Intel Xeon).", "r²SCAN relaxation, 2 runs (24 atoms, 24 k-points): 15 s (2 steps) and 46 s (10 steps) on 4 vCPUs (Intel Xeon).", "r²SCAN single point with band energies, 2 runs (24 atoms, 36 k-points): 10 s (bands at 33 k-points) and 13 s (bands at 72 k-points) on 16 vCPUs (Intel Xeon).", "Together these used 21 vCPU-minutes."]}}